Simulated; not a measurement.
{"formula": "Au", "space_group": "Im-3m", "property": "phonon spectrum", "method": {"name": "harmonic phonons by finite displacements in r²SCAN", "program": "Our DFT code for the forces and phonopy 4.13 for the interpolation, with our own scripts for the force constants and sums", "known_error": "In our tests of r²SCAN, 11 of 136 crystals with a measured structure had an imaginary mode, and in 7 crystals whose lowest mode was at 20i to 73i cm⁻¹, VASP's lay within 9 cm⁻¹ of it."}, "notes": ["The force constants are from frozen waves at 8 distinct wavevectors, on a superlattice that is at least 11 Å across. The softest waves were calculated again with more k-points.", "The electrons are smeared by 0.15 eV, which weakens any anomaly that comes from the Fermi surface.", "The zone's boundary is listed only where a wave doubles the cell.", "In a metal an imaginary mode can depend on the functional: in our test on a compound without moments, one of about 70i cm⁻¹ in r²SCAN was a real 75 in PBEsol.", "The k-points can move a metal's low modes far: in our tests a denser mesh raised one by half in one metal, and made a large imaginary one real in another.", "The dispersion's lines are in the reciprocal axes of the conventional cell, and run from Γ up to the wave that doubles the primitive cell. A point with * is interpolated, which is least sure for the lowest branches, and can make a real mode imaginary.", "A negative frequency is an imaginary one.", "Wavevectors q are in the reciprocal axes of the conventional cell.", "The values leave out spin–orbit coupling."], "caution": "Some of these results are doubtful; see the notes after them.", "values": {"has_imaginary_modes": true, "most_imaginary_frequency_cm-1": -13, "most_imaginary_at": "q = (1/4, 1/4, 0)", "highest_frequency_cm-1": 143, "frequencies_at_zone_boundary_cm-1": {"N": [1, 84, 143], "H": [127, 127, 127]}, "dispersion_cm-1": {"(ζ, 0, 0)": {"ζ = 0": [0, 0, 0], "ζ = 1/4*": [41, 41, 64], "ζ = 1/2": [80, 80, 105], "ζ = 3/4*": [113, 113, 122], "ζ = 1": [127, 127, 127]}, "(ζ, ζ, 0)": {"ζ = 0": [0, 0, 0], "ζ = 1/8*": [-9, 29, 55], "ζ = 1/4": [-13, 56, 102], "ζ = 3/8*": [-9, 76, 132], "ζ = 1/2": [1, 84, 143]}, "(ζ, ζ, ζ)": {"ζ = 0": [0, 0, 0], "ζ = 1/4*": [39, 39, 118], "ζ = 1/2": [88, 88, 88], "ζ = 3/4*": [67, 118, 118], "ζ = 1": [127, 127, 127]}}, "density_of_states": {"bin_width_cm-1": 10, "percent_of_modes": [1, 3, 4, 6, 8, 7, 7, 8, 11, 7, 6, 7, 16, 8, 1], "percent_imaginary": 0.8}, "mean_frequency_cm-1": null, "zero_point_energy_meV_per_atom": null, "vibrational_entropy_J_per_K_mol_atoms": null, "isochoric_heat_capacity_J_per_K_mol_atoms": null}, "structure": {"cell": {"a": 3.278}, "sites": [["Au", "2a", 0, 0, 0]], "relaxed_in": "r²SCAN", "starting_structure": "a calculated one from the Materials Cloud three-dimensional crystals database, as copied in the data set Massive Atomic Diversity"}, "ground_state": {"method": "r²SCAN", "program": "our DFT code", "energy_above_hull_meV_per_atom": 20, "magnetic_order": "none"}, "notes_on_the_results": {"notes": ["There are imaginary modes at 1 of the 8 wavevectors that were calculated. The lowest calculated mode is 13i cm⁻¹ at q = (1/4, 1/4, 0). It moves the atoms mostly across the wavevector. So the crystal, as calculated, would probably distort at 0 K, unless zero-point motion prevents it. Heat can make such a structure stable, which harmonic phonons can't show.", "The sums over the modes don't count as values, since they need every mode to be real. With every imaginary mode, which is 0.8% of all, taken as a real one of the same size, the sums over the zone give a mean frequency of 84 cm⁻¹, a zero-point energy of 15.5 meV per atom, and at 298 K an entropy of 51.5 and a heat capacity of 24.5 J/(K·mol of atoms).", "The remaining notes are on the crystal's structure and ground state.", "Another structure of this formula, one from the Materials Project in space group Fm-3m, lies 20 meV per atom below the crystal."]}, "run_times": {"this_property": ["Our DFT code, r²SCAN single point, 5 runs: from 4 s (1 atom, 24×24×24 k-mesh) to 22 s (2 atoms, 6,912 k-points) on 4 vCPUs (AMD EPYC), summing to 48 s.", "Our DFT code, r²SCAN single point, 10 runs: from 12 s (2 atoms, 6,912 k-points) to 52 s (4 atoms, 8,000 k-points) on 16 vCPUs (AMD EPYC), summing to 4.1 min.", "phonopy, phonon spectrum and thermal properties from given force constants (1 atom): 1 s on 4 vCPUs (AMD EPYC).", "phonopy, phonon density of states from given force constants (1 atom): 2 s on 4 vCPUs (Intel Xeon).", "phonopy, phonon dispersion from given force constants (1 atom): 1 s on 4 vCPUs (Intel Xeon).", "Together these used 69 vCPU-minutes."]}}